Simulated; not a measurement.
{"formula": "Nb3Pb", "space_group": "Pm-3n", "property": "relaxed structure and ground state", "method": {"name": "B3LYP", "program": "dft", "in_general": "The crystal is relaxed with density functional theory in a plane-wave PAW code, using B3LYP, a hybrid functional that was fitted to molecules, with a fifth of exact exchange, with spin. DFT starts from a learned potential's guess (PET-MAD or PET-OMat) where that lies near the starting structure, and from the starting structure too where the guess goes far. A few collinear magnetic orders are tried wherever a moment survives, and the relaxation keeps the starting symmetry unless such an order lowers it. All this is at 0 K, for perfectly ordered crystals, without zero-point energy, spin–orbit coupling, a Hubbard U or long-range dispersion forces. Here r²SCAN relaxes each crystal first and searches its magnetic orders. B3LYP then relaxes it again on a coarser k-mesh, and its energy is corrected to the usual mesh by the change that r²SCAN shows between the two. In HSE06, where we tested it, that leaves an error of about 2 meV per atom in an insulator, and up to 20 in a metal. Where both functionals give a crystal no moments and a gap of over 0.15 eV, and r²SCAN shows that the coarser mesh displaces its structure, that is corrected in the same way."}, "notes": ["B3LYP began from r²SCAN's result, and ran on a coarser k-mesh. Its energy is corrected to the usual mesh by the change that r²SCAN shows between the two, which in a metal leaves it uncertain by 5 to 20 meV per atom."], "values": {"volume_Å3_per_atom": 19.65, "density_g_per_cm3": 10.27, "formation_energy_eV_per_atom": 0.07, "band_gap_eV": 0.0, "magnetic_order": "ferromagnetic", "net_spin_moment_μB_per_formula_unit": 0.71, "largest_atomic_spin_moment_μB": 0.14}, "structure": {"cell": {"a": 5.397}, "sites": [["Nb", "6c", 0.25, 0, 0.5], ["Pb", "2a", 0, 0, 0]], "relaxed_in": "B3LYP", "starting_structure": "a measured one from the Crystallography Open Database", "before_relaxation": {"space_group": "Pm-3n", "cell": {"a": 5.27}, "sites": [["Nb", "6c", 0.25, 0, 0.5], ["Pb", "2a", 0, 0, 0]]}}, "measured": ["Measured at an unlisted temperature: a = 5.270 Å (Monatshefte für Chemie 94, 473, 1963; COD 1523834). The relaxed volume is 7.4% larger."], "notes_on_the_results": {"notes": ["Relaxed Nb₃Pb: space group Pm-3n, 8 atoms in the primitive cell, 19.65 Å³ per atom, 10.27 g/cm³", "Neighbours: Nb has 10 Nb (2 at 2.70 and 8 at 3.30 Å) and 4 Pb at 3.02 Å. Pb has 12 Nb at 3.02 Å [icosahedron].", "Formation energy: 0.070 eV per atom, from bcc Nb (space group Im-3m) and fcc Pb (space group Fm-3m).", "Magnetism: ferromagnetic, with a net moment of 0.71 μB per formula unit (μ₀M = 0.106 T). The moments within atomic spheres, whose radii are about 0.4 of each atom's shortest bond and so grow with it, are Nb 0.14 μB. This order is the lowest that a search in r²SCAN found from seven collinear starts.", "r²SCAN had relaxed the crystal to 19.16 Å³ per atom.", "Band gap (B3LYP): none, so it is a metal."]}, "run_times": {"this_calculation": ["r²SCAN single point, 11 runs: from 6 s (8 atoms, 256 k-points, light settings) to 30 s (8 atoms, 9×9×9 k-mesh, spin-polarised) on 4 vCPUs, summing to 3.5 min.", "r²SCAN single point (16 atoms, 128 k-points, spin-polarised, light settings): 11 s on 16 vCPUs (Intel Xeon).", "r²SCAN relaxation, 2 runs (8 atoms, 256 k-points, spin-polarised, 4 steps): 14 to 35 s each on 4 vCPUs.", "B3LYP relaxation (8 atoms, 5×5×5 k-mesh, spin-polarised, 5 steps): 6.1 min on 16 vCPUs (Intel Xeon).", "Together these used 2.0 vCPU-hours."]}}